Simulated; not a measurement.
{"formula": "MgRh5", "space_group": "Cmmm", "property": "orbital make-up of the electronic states", "method": {"name": "r²SCAN, with Löwdin's projections of the states", "program": "our DFT code", "known_error": "In our tests on 61 crystals, our DFT code and VASP agreed within 0.05 eV on a centre and 1 point on a share nine times in ten, but another choice of orbitals often changes a share by 10 to 60% of itself, and typically moves a centre by 0.1 eV, or by 0.3 for an early metal's d and 0.7 for a metal's p."}, "notes": ["Our DFT code projects the states on free atoms' orbitals, made orthogonal by Löwdin's method, and our own script averages over energy, so counts and shares are approximate.", "A shell's centre is the mean energy of the middle 80% of its filled states, over all its element's atoms, and its marks are the means around their 10% and 90% points. Its count includes its share of the bonds, so a formally empty shell has one too.", "Energies are from the Fermi level, and states are counted down to −12 eV. A shell may have gaps between its marks, so its centre is a mean and needn't be a level. Weight in a distant band can pull a mark far out, and the centre too.", "Densities of states are of both spins, and are converged to about 5%, except beside narrow peaks and in dips. Those at the Fermi level are averaged over about 0.1 eV, so beside a steep edge they take in its tail.", "The rest of the states lies in shells that aren't named, such as most elements' outer s, or in no orbital, as between the atoms. Most metals' empty p shells aren't projected on, so their neighbours' counts and shares take in part of that weight."], "structure": {"cell": {"a": 3.816, "b": 11.657, "c": 3.797}, "sites": [["Mg", "2a", 0, 0, 0], ["Rh", "2c", 0.5, 0, 0.5], ["Rh", "4i", 0, 0.3287, 0], ["Rh", "4j", 0, 0.1691, 0.5]], "relaxed_in": "r²SCAN", "starting_structure": "a calculated one from the Alexandria database"}, "values": {"filled_shells": {"Rh 4d": {"electrons_per_atom": 8.3, "centre_eV": -2.77, "lower_mark_eV": -5.0, "upper_mark_eV": -0.6}}, "states_at_the_fermi_level_per_eV_per_atom": 1.23, "mean_states_per_eV_per_atom_in_ranges_from_the_fermi_level": {"−1.5 to 0 eV": 1.3, "−0.3 to 0 eV": 1.13, "0 to 0.3 eV": 1.15, "0 to 1.5 eV": 0.8}, "shares_at_the_fermi_level_percent": {"Rh 4d": 93, "the rest": 7}, "states_at_the_fermi_level_per_eV_per_atom_of_its_element": {"Rh 4d": 1.37}}, "ground_state": {"method": "r²SCAN", "program": "our DFT code", "energy_above_hull_meV_per_atom": 64, "magnetic_order": "none"}, "notes_on_the_results": {"notes": ["Within 1.5 eV of the Fermi level the density of states, per eV and atom and averaged over about 0.1 eV, is highest (1.56) at −0.65 eV. Within 1.5 eV of the Fermi level it is lowest (0.24) at the upper end of that range."]}, "run_times": {"this_property": ["Our DFT code, r²SCAN single point with density of states (6 atoms, 900 k-points, 5,508-point k-mesh for the density of states): 27 s on 16 vCPUs (Intel Xeon)."]}}